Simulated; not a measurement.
{"formula": "Sr3AlAs3", "space_group": "Cmce", "property": "electronic permittivity and Born charges", "method": {"name": "HSE06 perturbation theory, with the ions held, on the structure from r²SCAN+rVV10", "program": "dft", "known_error": "In our tests of HSE06 on 19 crystals without moments, the electronic permittivity was typically 2% from the measured one, and at worst 35% too low."}, "notes": ["Those differ slightly, which adds to the error of any difference between the runs, and can by itself fail a check.", "The indices and the reflectance, at normal incidence, hold well below the gap and above the vibrations, and the polarisability is by Clausius and Mossotti's relation. A single permittivity is a mean over directions, and the single index and the reflectance follow from the mean electronic permittivity. The principal indices are listed lowest first, and the birefringence is their spread.", "Tensors have x along a and y in the plane of a and b, and a Born tensor is that of the atom at its site's listed position, with a row for each direction of the field. An element's sites are numbered in the structure's order.", "The structure's stability wasn't tested in HSE06.", "The remaining notes are on the crystal's structure and ground state.", "The gap in r²SCAN+rVV10 is typically 20 to 30% too narrow, by our tests."], "caution": "Some of these results are doubtful; see the notes after them.", "structure": {"cell": {"a": 19.129, "b": 6.564, "c": 12.688}, "sites": [["Sr", "8f", 0, 0.174, 0.1512], ["Sr", "16g", 0.1769, 0.1877, 0.8687], ["Al", "8d", 0.4153, 0, 0], ["As", "8f", 0, 0.2096, 0.3976], ["As", "16g", 0.1586, 0.2042, 0.6201]], "relaxed_in": "r²SCAN+rVV10", "starting_structure": "a measured one from the Crystallography Open Database"}, "values": {"electronic_permittivity": 7.55, "refractive_index": 2.75, "principal_refractive_indices": [2.702, 2.738, 2.804], "birefringence": 0.102, "reflectance_below_the_gap": 0.218, "electronic_polarisability_Å3_per_formula_unit": 32.6, "electronic_permittivity_tensor": [[7.87, 0, 0], [0, 7.3, 0], [0, 0, 7.5]], "born_charges_e": [{"site": "Sr1", "mean": 2.24, "tensor": [[1.97, 0, 0], [0, 2.34, -0.51], [0, -0.13, 2.4]]}, {"site": "Sr2", "mean": 2.43, "tensor": [[2.56, -0.03, 0.04], [-0.4, 2.4, 0.39], [-0.03, 0.05, 2.34]]}, {"site": "Al", "mean": 1.99, "tensor": [[2.53, 0, 0], [0, 1.66, -0.38], [0, -0.51, 1.77]]}, {"site": "As1", "mean": -2.85, "tensor": [[-3.13, 0, 0], [0, -2.82, 0.57], [0, 0.6, -2.58]]}, {"site": "As2", "mean": -3.12, "tensor": [[-3.25, -0.31, -0.51], [-0.28, -2.99, -0.33], [-0.51, -0.35, -3.13]]}]}, "ground_state": {"method": "r²SCAN+rVV10", "program": "dft", "energy_above_hull_meV_per_atom": 0, "magnetic_order": "none"}, "notes_on_the_results": {"notes": ["The field's k-mesh was a little too coarse. So HSE06's response is corrected by two thirds of the change that r²SCAN shows from that mesh to a converged one, since HSE06's electronic permittivity changed by about that share in our tests. Uncorrected, the mean electronic permittivity is 7.36.", "Where the gap without exact exchange is narrow or closed, as it is here, HSE06's electronic permittivity can be far off.", "The remaining notes are on the crystal's structure and ground state.", "Learned potentials relaxed some other structures of this formula and put them higher, and DFT didn't calculate them, so one may still be lower."]}, "run_times": {"this_property": ["HSE06 single point (28 atoms, 12 k-points): 47 s on 16 vCPUs (AMD EPYC).", "HSE06 DFPT permittivity and Born charges with their ground state (28 atoms, 12 k-points): 61 min on 32 vCPUs (AMD EPYC).", "r²SCAN DFPT permittivity and Born charges with their ground state (28 atoms, 12 k-points): 5.1 min on 16 vCPUs (AMD EPYC).", "r²SCAN DFPT permittivity and Born charges with their ground state (28 atoms, 45 k-points, further k-points of its own for the field's response): 3.3 min on 16 vCPUs (AMD EPYC).", "Together these used 35 vCPU-hours."]}}